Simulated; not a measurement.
{"formula": "Sr5Fe4WO15", "space_group": "C2/m", "property": "effective masses", "method": {"name": "r²SCAN+U without spin–orbit coupling or phonons, as the bare bands' conductivity masses, averaged over each edge's carriers at 300 K", "program": "The DFT code and BoltzTraP2 26.3.1", "known_error": "We have no test on magnets, whose masses depend strongly on the functional and the U."}, "notes": ["A carrier's mass is the harmonic mean over directions.", "The distance to the next band is the least at one k-point, among the states within 0.1 eV of the edge.", "A density-of-states mass is that of one band with both spins which would hold as many carriers.", "Spin–orbit coupling on its heavy atoms can change the masses markedly.", "The moments are held in their order, which a real crystal may have lost at 300 K. Another order, even of nearly the same energy, can halve or double a heavy mass.", "The calculated cell is nearly 5 copies of a smaller one. That folds the bands, so the next band can be the same one, brought from another wavevector.", "These masses can depend strongly on the U, and with the same U two codes differed by a quarter in one of our tests. Real carriers in such a crystal may hop as small polarons, which are left out.", "The remaining notes are on the crystal's structure and ground state.", "In our tests on oxides, the gap in r²SCAN with a U missed measured ones by 0.5 eV on average, and was about as often too wide as too narrow.", "r²SCAN+U can choose the wrong magnetic order, or give one to a crystal that really has none."], "caution": "Some of these results are doubtful; see the notes after them.", "structure": {"cell": {"a": 16.584, "b": 5.522, "c": 6.779, "beta": 105.76}, "sites": [["Sr", "2a", 0, 0, 0], ["Sr", "4i", 0.2043, 0, 0.8066], ["Sr", "4i", 0.394, 0, 0.6033], ["Fe", "4i", 0.2032, 0, 0.2979], ["Fe", "4i", 0.3985, 0, 0.0904], ["W", "2c", 0, 0, 0.5], ["O", "2b", 0, 0.5, 0], ["O", "4f", 0.25, 0.25, 0.5], ["O", "4i", 0.0987, 0, 0.4082], ["O", "4i", 0.3039, 0, 0.1987], ["O", "8j", 0.0469, 0.2447, 0.6962], ["O", "8j", 0.1496, 0.2463, 0.1025]], "relaxed_in": "r²SCAN+U (U = 2.5 eV on Fe and 3 eV on W)", "starting_structure": "a guess, made by putting other elements into another crystal's structure, and relaxing or resizing it with learned potentials"}, "values": {"electron_mass_mₑ": 0.73, "electron_masses_by_direction_mₑ": {"at 16° from a": 0.56, "along b": 0.61, "at 16° from the normal to the ab plane": 1.5}, "electron_density_of_states_mass_mₑ": 0.87, "effective_density_of_conduction_states_at_300_K_per_cm3": 2e+19, "distance_to_the_next_conduction_band_of_its_spin_eV": 0.68, "distance_to_the_conduction_bottom_of_the_other_spin_eV": 1.46, "hole_mass_mₑ": 0.92, "hole_masses_by_direction_mₑ": {"at 5° from a": 0.48, "along b": 1.2, "at 5° from the normal to the ab plane": 3.1}, "hole_density_of_states_mass_mₑ": 1.9, "effective_density_of_valence_states_at_300_K_per_cm3": 6.4e+19, "distance_to_the_next_valence_band_of_its_spin_eV": 0.12, "distance_to_the_valence_top_of_the_other_spin_eV": 0.33}, "ground_state": {"method": "r²SCAN+U", "program": "dft", "energy_above_hull_meV_per_atom": 5, "magnetic_order": "ferrimagnetic", "kind_of_order_is_decided_in_this_method": false}, "notes_on_the_results": {"notes": ["The gap of these bands, 0.18 eV, is well under HSE06's, 0.62, but HSE06 can overstate the gaps of such compounds, so either may be the nearer.", "The real crystal may be a metal, without these band edges.", "The remaining notes are on the crystal's structure and ground state.", "The magnetic order is undecided, since the lowest states are too close to rank with confidence.", "In its magnetic order, a distortion shifts atoms by up to 0.08 Å, which is averaged out in the structure that is given."]}, "run_times": {"this_property": ["r²SCAN+U single point with band energies, 7 runs (25 atoms, 147 k-points, spin-polarised): from 40 s (bands at 2 k-points) to 3.8 min (bands at 320 k-points) on 16 vCPUs (AMD EPYC), summing to 17 min.", "BoltzTraP2, band interpolation and Boltzmann transport (25 atoms, 7 bands, 616 irreducible k-points): 31 s on 4 vCPUs (Intel Xeon).", "Together these used 4.7 vCPU-hours."]}}